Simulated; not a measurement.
{"formula": "NaLa(CO3)2", "space_group": "Pmc2_1", "property": "electric field gradients and quadrupole couplings", "method": {"name": "r²SCAN", "program": "dft", "known_error": "In our tests on 74 crystals, 83 quadrupole couplings of various elements lay typically 10% from the measured ones, and within 25% four times in five, though small ones can be far off."}, "notes": ["The gradients are for atoms at rest. Vzz is the tensor's principal value of largest size. A coupling is the size of eQVzz/h, for the isotope's tabulated quadrupole moment Q (Stone, IAEA, INDC(NDS)-0833, 2021). A site's number counts its element's sites in the structure's order.", "The remaining notes are on the crystal's structure and ground state.", "The gap in r²SCAN is typically 20 to 30% too narrow, by our tests."], "caution": "Some of these results are doubtful; see the notes after them.", "structure": {"cell": {"a": 5.171, "b": 6.439, "c": 7.188}, "sites": [["Na", "2a", 0, 0.0231, 0], ["La", "2b", 0.5, 0.365, 0.2986], ["C", "2a", 0, 0.4675, 0.969], ["C", "2b", 0.5, 0.0863, 0.7161], ["O", "2a", 0, 0.3557, 0.3866], ["O", "2b", 0.5, 0.2673, 0.6385], ["O", "4c", 0.2174, 0.3788, 0.0049], ["O", "4c", 0.288, 0.0081, 0.2527]], "relaxed_in": "r²SCAN", "starting_structure": "a calculated one from the Materials Project"}, "values": {"sites": {"Na": {"Vzz_1e21_V_per_m2": 1.11, "asymmetry": 0.89, "Vzz_axis": "along b", "isotope": "23Na", "quadrupole_coupling_size_MHz": 2.79, "highest_NQR_line_MHz": 1.57}, "La": {"Vzz_1e21_V_per_m2": 1.27, "asymmetry": 0.11, "isotope": "139La", "quadrupole_coupling_size_MHz": 6.35, "highest_NQR_line_MHz": 1.36}, "C1": {"Vzz_1e21_V_per_m2": 2.97, "asymmetry": 0.09}, "C2": {"Vzz_1e21_V_per_m2": 3.22, "asymmetry": 0.17}, "O1": {"Vzz_1e21_V_per_m2": 10.4, "asymmetry": 0.82, "isotope": "17O", "quadrupole_coupling_size_MHz": 6.45, "highest_NQR_line_MHz": 1.76}, "O2": {"Vzz_1e21_V_per_m2": -12.6, "asymmetry": 0.97, "isotope": "17O", "quadrupole_coupling_size_MHz": 7.8, "highest_NQR_line_MHz": 2.07}, "O3": {"Vzz_1e21_V_per_m2": 11.8, "asymmetry": 0.82, "isotope": "17O", "quadrupole_coupling_size_MHz": 7.31, "highest_NQR_line_MHz": 1.99}, "O4": {"Vzz_1e21_V_per_m2": 11.0, "asymmetry": 0.97, "isotope": "17O", "quadrupole_coupling_size_MHz": 6.82, "highest_NQR_line_MHz": 1.81}}}, "ground_state": {"method": "r²SCAN", "program": "dft", "energy_above_hull_meV_per_atom": 0, "magnetic_order": "none"}, "notes_on_the_results": {"notes": ["Where the asymmetry is near 1, Vzz's sign and axis say little."]}, "run_times": {"this_property": ["r²SCAN single point with electric field gradients (20 atoms, 160 k-points): 25 s on 4 vCPUs (AMD EPYC)."]}}